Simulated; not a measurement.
{"formula": "CeO2", "space_group": "Fm-3m", "property": "the optical frequencies, with the atoms that move in each", "method": {"name": "lattice dynamics at Γ, starting from the crystal as relaxed in optB88-vdW", "program": "VASP 6.6.1", "run_in": "optB88-vdW", "as_run": ["VASP calculated the vibrations at Γ from displacements in optB88-vdW, for the relaxed crystal."], "in_general": "The harmonic frequencies at the zone centre of the primitive cell are calculated in the ground state's own method and magnetic order, for a metal or an insulator. They leave out the longitudinal shift, anharmonicity and the rest of the zone, so they can't show that a crystal is stable. Against 15 or more crystals' measurements, r²SCAN's and HSE06's highest frequency was typically 2 or 3% off, more if soft. Our DFT code gives the force constants, or VASP the forces on displaced atoms, from which our own scripts take them. The scripts impose the crystal's symmetry and the acoustic sum rule, and find the modes."}, "notes": ["VASP calculated the vibrations at Γ from displacements in optB88-vdW, for the relaxed crystal."], "values": {"lowest_optical_vibration_at_Γ_in_cm⁻¹": 270, "highest_vibration_at_Γ_without_the_longitudinal_shift_in_cm⁻¹": 426}, "structure": {"cell": {"a": 5.464}, "sites": [["Ce", "4a", 0, 0, 0], ["O", "8c", 0.25, 0.25, 0.25]], "relaxed_in": "optB88-vdW", "starting_structure": "a measured one from the Crystallography Open Database"}, "notes_on_the_results": {"notes": ["Optical vibrations at Γ in cm⁻¹, each with the element that has the largest share of its kinetic energy: 270 (×3, 81% O), 426 (×3, 100% O). In a polar crystal these are the transverse frequencies.", "Each element's frequency in cm⁻¹, if one of its atoms moved in every primitive cell, all in step, with the other atoms held, as a root mean square over sites and directions: Ce 117 and O 347. That leaves out the forces between an atom and its own copies, the nearest 3.9 Å away, so an atom that moved alone could be far faster. The root mean square of all the frequencies at Γ, with the three acoustic ones as zero, is 291 cm⁻¹."]}, "run_times": {"this_calculation": ["VASP, optB88-vdW forces in one displaced cell for Γ phonons, 2 runs (3 atoms, 7×7×7 k-mesh): 47 to 59 s each on 16 vCPUs."]}}